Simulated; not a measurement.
{"formula": "LuTaO4", "space_group": "P2/c", "property": "a calculation that gave no result", "of": {"calculation": "a search for hops corrected by DFT", "settings": {"ion": "O", "by": "vacancy", "directions": 3}}, "method": {"name": "a search for hops corrected by DFT, for the crystal as relaxed in r²SCAN", "program": "UPET 0.3.1, and the DFT code"}, "notes": ["The remaining notes are on the crystal's structure and ground state.", "In a wide-gap oxide of Ti, V, Nb, Ta, Mo or W, the gap in r²SCAN is typically 0 to 15% below the measured edge of absorption, by our tests.", "With spin–orbit coupling a gap in r²SCAN is usually too narrow, so it needn't be nearer the real one than the gap without."], "structure": {"cell": {"a": 5.054, "b": 5.426, "c": 5.232, "beta": 96.04}, "sites": [["Lu", "2e", 0, 0.231, 0.25], ["Ta", "2f", 0.5, 0.6968, 0.25], ["O", "4g", 0.2476, 0.0832, 0.595], ["O", "4g", 0.2669, 0.4328, -0.001]], "relaxed_in": "r²SCAN", "starting_structure": "a calculated one from the Materials Project"}, "ground_state": {"method": "r²SCAN", "program": "dft", "energy_above_hull_meV_per_atom": 0, "magnetic_order": "none"}, "notes_on_the_results": {"notes": ["No barrier is given for O by vacancies in all three directions, since DFT moves the atoms at the two ends of one hop by over a third of its length in all, so one end may have slid into the other. The search ran in the learned potential PET-MAD, in a supercell of 48 atoms that repeats every 8.8 Å, with the crystal's lattice held. The vacancy is made by removing O²⁻, against a uniform background charge. As the potential relaxes it in this supercell, without DFT, the vacancy is lowest at O2. It is 0.42 eV higher at O1. In r²SCAN, O2 is the lowest, and O1 is 0.21 eV higher. As DFT relaxed O2, an atom moved 0.8 Å, so its energy may be another form's. Energies are counted from the vacancy's lowest form, and the potential's values, in the same supercell, are in brackets. Those come from structures that the potential relaxed and DFT didn't. The vacancy's hops calculated in r²SCAN are one from O1 to O1, of 2.77 Å in the bc plane, with its saddle at 1.08 eV (1.35); one from O2 to O1, of 2.68 Å, at 1.10 eV (1.40); one from O2 to O2, of 2.80 Å, at 2.08 eV (2.59); one from O1 to O1, of 2.75 Å, at 2.84 eV (3.08). The potential's own energies, on structures that it relaxed and DFT didn't, give 2.59 eV in this supercell. Taken as they stand, DFT's give a path in all three directions at 2.08 eV. That figure fails a check, so it may be far off, and doesn't count as a value. The path also needs 1 other kind of hop, with a lower saddle, which only the potential calculated. The potential's own figures are also in doubt, since the top of a hop that may decide the barrier changes from 1.40 to 0.96 eV between supercells of 48 and 288 atoms. So large a fall of the potential's barrier probably isn't an effect of the cell's size. In 16 of 18 such falls that we tested, the saddle had slid off as it was relaxed again in the larger cell. Within one search, any second potential only recalculates the energies, with no atom moved, and its figures aren't given here."]}, "run_times": {"this_calculation": ["The learned potential PET-MAD, relaxations and nudged elastic bands for a vacancy's hops (47 atoms, at least 16 paths, minima and saddles relaxed again with 287 atoms): 14 min on 16 vCPUs (AMD EPYC).", "The learned potential PET-MAD, finite-difference Hessian to precondition DFT's steps, 6 runs (47 atoms): 30 to 35 s each on 4 vCPUs (AMD EPYC), summing to 3.3 min.", "r²SCAN single point, 29 runs (47 atoms, 1 k-point, charged cell): 6 to 12 s each on 4 vCPUs (AMD EPYC), summing to 4.8 min.", "Together these used 4.3 vCPU-hours."]}}